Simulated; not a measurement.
{"material": "amorphous SiO₂/largely crystalline HfO₂ with an oxide layer of 75% Ge and 25% Pm", "family": "dipole layers between amorphous silica and largely crystalline hafnia", "design": {"dopant": "Ge", "codopant": "Pm", "share": 25}, "added_cations_1e14_per_cm2": {"Ge": 5.44, "Pm": 1.81}, "method": "Learned potentials made this structure. NEP89 quenched the two films, and PET-MAD relaxed them, and then, with every mass set to 25 u, melted the middle of the stack at 5000 K, held it at 3200 K for 4.5 ps, cooled it to 1400 K in 9 ps and then to 100 K, and relaxed it. r²SCAN in our DFT code at 500 eV (PAW, Γ point, dipole correction) then relaxed it for up to 12 steps, towards 0.12 eV/Å. Atoms tagged 0 stayed where the potentials put them, and those tagged 2 moved as one body. The undoped stacks' and crystalline oxides' values were calculated beforehand in our DFT code, with the same PAW files. A threshold shift is the vacuum step of a blank, which is the same stack with a layer of HfO₂, less this stack's. The learned potential is poor for open 4f shells, so it melted La in place of Pm, and only the DFT relaxation tells the two apart. There Pm is trivalent, with its 4f electrons held in the core, so their levels are left out of the gap.", "check_against_measurements": "This method missed its check: for six elements, differences between mean shifts were 0.32 V off, where 0.25 was allowed and predicting no change gives 0.44. That supports a large change's direction, and not its size. The other quantities are unchecked. No measured shift was compared for Ge. No measured shift was compared for Pm.", "limits": "There is no silicon channel, gate metal or fixed charge, and the layer was put at the interface by hand. The potentials have no explicit long-range electrostatics. PET-MAD's energies favour large dipoles more than r²SCAN's do, so it probably exaggerates differences between layers. The slab's free faces can set its gap. The melt's height is fixed by an assumed volume for each oxide, which the added thickness mostly repeats.", "note": "This is one small glass. Its step scatters from glass to glass by 0.6 to 1.2 V, depending on the layer, so only the mean of many is a prediction. A state's shares are as our DFT code divides it among the atoms, and another division would give other shares.", "caution": "Some of these results are doubtful; see the notes after them.", "zero_of_the_shifts": "The blank only adds HfO₂ to HfO₂, which should shift nothing, yet its vacuum step lies 0.26 ± 0.05 V from that of the stack with no layer, for an unknown cause. So the zero of these shifts is unsure by about that much, and those from the blank were mostly more negative than the measured ones. This layer's mean shift is negative from the blank and positive from the stack with no layer, so the calculation doesn't show which way it moves a threshold.", "threshold_shift_of_all_cells_V": {"mean": -0.128, "standard_error": 0.075, "cells": 126, "mean_from_the_stack_with_no_layer": 0.147}, "r2SCAN": {"vacuum_step_hafnia_less_silica_eV": -2.927, "slab_gap_eV": 3.371, "highest_filled_state_shares": {"O": 0.95, "Si": 0.03, "Hf": 0.0, "Ge": 0.0, "Pm": 0.02}, "lowest_empty_state_shares": {"O": 0.4, "Si": 0.0, "Hf": 0.6, "Ge": 0.0, "Pm": 0.0}, "threshold_shift_V": 1.237, "largest_force_left_eV_per_angstrom": 0.367, "dopants": {"Ge": {"effective_coordination_number": 3.91, "oxygen_bond_angstrom": 1.76, "share_of_its_oxygens_on_Si": 0.15, "share_of_its_oxygens_on_Hf": 0.55}, "Pm": {"effective_coordination_number": 4.64, "oxygen_bond_angstrom": 2.331, "share_of_its_oxygens_on_Si": 0.22, "share_of_its_oxygens_on_Hf": 0.33}}, "Si_O_Si_bridges": 44, "oxygens_on_one_Si": 8, "O_O_bonds": 0}, "structure_from_the_learned_potentials": {"cell_angstrom": [10.5, 10.5, 29.0], "elements": "O O O O O O O O O Si O O Si Si O Si Si Si O O O O O O O Si O O O O O Si O O O O O O O O O O Si Si Si O Si O O O Si O O O Si Si O O Si Si Si O Si O Si Si O O Si O Si Si O Hf O O O O O O O Hf Hf O O O Hf Hf O Hf O O O Hf Hf O Hf O O O Hf O O O O O O Hf O O O O Hf O O Hf O Hf Hf O O O O Hf O Hf O O O O O Hf O Hf Hf O Hf Hf O Hf O Hf O O O Ge O O Pm Ge O O O O Ge O O O Pm O Ge Ge O O O Ge O", "tags": "10010001001010111010110111011000110111100011001000000010111011111011000022212112122111212112221111111212121121222111112212211211122222122122212211111111111111111111111", "positions_angstrom": [[2.541, 2.464, 10.268], [7.977, 2.748, 6.779], [0.426, 9.484, 7.361], [2.85, 9.362, 12.375], [2.584, 2.646, 5.652], [4.185, 0.449, 6.113], [9.515, 9.741, 5.175], [1.669, 5.589, 9.841], [2.039, 4.202, 7.678], [7.746, 1.691, 7.975], [0.255, 9.449, 11.881], [6.371, 1.012, 7.518], [3.301, 1.842, 8.99], [0.568, 9.525, 5.735], [4.463, 2.97, 8.606], [5.083, 4.398, 9.185], [1.221, 5.163, 11.332], [9.56, 9.828, 8.149], [6.53, 10.244, 10.087], [1.297, 8.131, 5.238], [8.493, 6.18, 10.027], [4.076, 0.563, 9.584], [8.597, 4.931, 5.538], [1.056, 6.558, 12.172], [7.537, 2.092, 9.552], [2.609, 2.541, 11.903], [0.085, 3.268, 6.15], [6.306, 6.596, 11.431], [4.947, 4.467, 10.807], [8.351, 9.051, 7.394], [9.152, 0.88, 7.979], [5.559, 10.349, 6.771], [3.799, 2.314, 12.961], [10.302, 4.362, 11.376], [2.138, 6.81, 7.413], [1.602, 1.265, 12.286], [9.681, 9.211, 9.601], [8.656, 0.358, 11.345], [2.199, 4.117, 12.143], [9.245, 4.48, 8.121], [2.243, 1.184, 7.804], [7.773, 6.522, 7.489], [7.904, 6.65, 11.463], [4.1, 8.326, 12.041], [9.147, 3.828, 6.613], [1.614, 5.299, 5.355], [9.447, 4.373, 12.774], [8.038, 7.598, 5.152], [1.598, 0.23, 5.402], [6.657, 4.666, 8.748], [1.607, 3.85, 6.16], [4.051, 5.562, 8.671], [10.165, 6.702, 6.518], [6.602, 9.758, 5.631], [7.272, 1.018, 10.756], [1.216, 6.734, 6.078], [1.164, 10.112, 14.206], [6.327, 5.358, 16.249], [5.075, 9.806, 9.541], [2.69, 1.112, 6.234], [5.066, 5.652, 11.936], [1.85, 6.782, 14.949], [9.328, 9.397, 11.149], [4.517, 8.678, 10.517], [1.473, 10.184, 12.589], [8.066, 5.465, 8.669], [6.57, 1.596, 12.067], [8.428, 8.173, 11.687], [8.619, 6.443, 6.116], [5.19, 9.317, 8.003], [2.451, 5.576, 8.426], [8.099, 9.102, 5.782], [5.545, 4.008, 22.031], [4.075, 7.508, 23.418], [2.779, 2.261, 23.793], [10.241, 9.337, 16.414], [5.222, 9.258, 23.844], [6.913, 5.941, 20.258], [2.133, 8.084, 17.686], [8.074, 4.009, 21.841], [7.618, 7.28, 18.132], [6.661, 5.758, 22.322], [1.411, 2.261, 22.318], [9.308, 5.189, 19.552], [5.514, 8.437, 17.151], [1.702, 5.595, 20.152], [1.412, 9.26, 22.316], [7.589, 1.522, 13.774], [10.473, 2.258, 23.845], [2.974, 0.471, 19.758], [5.22, 5.043, 13.391], [2.78, 9.262, 23.791], [2.778, 5.764, 23.792], [4.075, 0.508, 23.421], [7.509, 4.042, 19.722], [7.496, 3.293, 17.79], [0.168, 3.568, 19.463], [4.613, 2.39, 16.411], [7.429, 7.889, 15.266], [2.111, 2.551, 15.563], [5.583, 8.002, 18.984], [2.825, 7.51, 21.834], [10.46, 7.727, 19.121], [5.22, 5.757, 23.843], [1.515, 2.255, 20.253], [8.029, 5.761, 23.797], [6.592, 0.582, 18.198], [5.593, 2.26, 18.069], [0.295, 4.01, 22.032], [3.622, 9.039, 15.435], [0.296, 7.51, 22.03], [10.473, 9.26, 23.844], [9.326, 7.509, 23.424], [1.956, 0.709, 17.926], [6.664, 2.245, 20.256], [3.577, 4.299, 19.696], [7.009, 9.107, 20.133], [0.466, 9.48, 18.181], [4.074, 4.007, 23.422], [8.075, 0.509, 21.839], [9.533, 10.412, 19.014], [8.031, 2.261, 23.798], [8.076, 7.508, 21.839], [5.721, 8.932, 15.106], [9.088, 2.531, 19.866], [6.662, 2.26, 22.323], [4.114, 6.475, 19.42], [7.146, 2.898, 15.148], [2.44, 3.806, 18.162], [2.825, 0.51, 21.835], [5.547, 0.51, 22.031], [9.328, 0.508, 23.422], [0.296, 0.509, 22.027], [1.41, 5.761, 22.318], [2.382, 7.468, 19.646], [5.222, 2.258, 23.848], [6.663, 9.259, 22.321], [7.875, 0.59, 19.688], [5.549, 7.508, 22.03], [9.325, 4.009, 23.425], [8.03, 9.262, 23.796], [8.711, 7.098, 19.798], [2.822, 4.01, 21.837], [10.472, 5.76, 23.846], [8.829, 0.051, 14.243], [1.717, 2.427, 17.213], [0.086, 2.841, 17.636], [8.829, 5.417, 16.328], [4.05, 4.462, 15.141], [2.891, 7.607, 16.137], [3.801, 6.723, 11.961], [3.874, 6.26, 16.468], [5.182, 8.579, 13.21], [8.371, 5.596, 12.596], [7.625, 4.108, 16.235], [4.071, 9.248, 19.552], [10.403, 4.938, 14.005], [9.878, 7.849, 14.093], [3.578, 0.923, 14.734], [6.007, 0.325, 14.762], [0.523, 6.571, 13.847], [7.545, 6.682, 16.455], [1.585, 9.388, 20.145], [8.873, 2.937, 13.123], [4.068, 2.083, 19.448], [10.071, 9.469, 14.711], [5.426, 4.162, 18.995]]}, "structure_after_r2SCAN": {"cell_angstrom": [10.5, 10.5, 29.0], "elements": "O O O O O O O O O Si O O Si Si O Si Si Si O O O O O O O Si O O O O O Si O O O O O O O O O O Si Si Si O Si O O O Si O O O Si Si O O Si Si Si O Si O Si Si O O Si O Si Si O Hf O O O O O O O Hf Hf O O O Hf Hf O Hf O O O Hf Hf O Hf O O O Hf O O O O O O Hf O O O O Hf O O Hf O Hf Hf O O O O Hf O Hf O O O O O Hf O Hf Hf O Hf Hf O Hf O Hf O O O Ge O O Pm Ge O O O O Ge O O O Pm O Ge Ge O O O Ge O", "tags": "10010001001010111010110111011000110111100011001000000010111011111011000022212112122111212112221111111212121121222111112212211211122222122122212211111111111111111111111", "positions_angstrom": [[2.51, 2.535, 10.151], [7.977, 2.748, 6.779], [0.426, 9.484, 7.361], [2.748, 9.298, 12.214], [2.584, 2.646, 5.652], [4.185, 0.449, 6.113], [9.515, 9.741, 5.175], [1.696, 5.633, 9.862], [2.039, 4.202, 7.678], [7.746, 1.691, 7.975], [0.148, 9.395, 11.991], [6.371, 1.012, 7.518], [3.314, 1.85, 8.948], [0.568, 9.525, 5.735], [4.49, 2.961, 8.571], [5.085, 4.392, 9.167], [1.283, 5.183, 11.354], [9.56, 9.828, 8.149], [6.49, 10.287, 10.109], [1.297, 8.131, 5.238], [8.454, 6.163, 10.053], [4.045, 0.565, 9.59], [8.597, 4.931, 5.538], [1.17, 6.537, 12.288], [7.541, 2.108, 9.545], [2.511, 2.475, 11.775], [0.085, 3.268, 6.15], [6.299, 6.522, 11.558], [4.941, 4.434, 10.792], [8.351, 9.051, 7.394], [9.152, 0.88, 7.979], [5.559, 10.349, 6.771], [3.705, 2.054, 12.755], [10.33, 4.455, 11.382], [2.138, 6.81, 7.413], [1.422, 1.24, 12.002], [9.66, 9.259, 9.63], [8.59, 0.366, 11.397], [2.2, 4.056, 12.12], [9.245, 4.48, 8.121], [2.243, 1.184, 7.804], [7.773, 6.522, 7.489], [7.89, 6.631, 11.498], [4.038, 8.303, 11.975], [9.147, 3.828, 6.613], [1.614, 5.299, 5.355], [9.499, 4.413, 12.782], [8.038, 7.598, 5.152], [1.598, 0.23, 5.402], [6.657, 4.666, 8.748], [1.607, 3.85, 6.16], [4.051, 5.562, 8.671], [10.165, 6.702, 6.518], [6.602, 9.758, 5.631], [7.237, 1.064, 10.759], [1.216, 6.734, 6.078], [1.231, 10.258, 14.125], [6.451, 5.302, 16.068], [5.056, 9.817, 9.535], [2.69, 1.112, 6.234], [5.019, 5.586, 11.947], [2.024, 6.673, 15.102], [9.265, 9.403, 11.175], [4.538, 8.644, 10.48], [1.446, 10.201, 12.488], [8.066, 5.465, 8.669], [6.582, 1.711, 12.064], [8.366, 8.172, 11.7], [8.619, 6.443, 6.116], [5.19, 9.317, 8.003], [2.451, 5.576, 8.426], [8.099, 9.102, 5.782], [5.666, 4.363, 22.007], [4.196, 7.864, 23.394], [2.901, 2.617, 23.769], [10.373, 9.636, 16.371], [5.343, 9.613, 23.82], [6.979, 6.275, 20.278], [2.218, 8.272, 17.63], [8.196, 4.365, 21.817], [7.499, 7.408, 18.005], [6.783, 6.113, 22.298], [1.532, 2.616, 22.294], [9.369, 5.586, 19.524], [5.557, 9.132, 17.136], [1.82, 5.937, 20.107], [1.533, 9.615, 22.292], [7.687, 1.506, 13.72], [10.594, 2.613, 23.821], [3.056, 0.838, 19.716], [5.06, 4.919, 13.398], [2.902, 9.618, 23.767], [2.9, 6.119, 23.768], [4.196, 0.863, 23.397], [7.599, 4.408, 19.702], [7.633, 3.595, 17.826], [0.24, 4.003, 19.483], [4.836, 2.729, 16.308], [7.339, 7.978, 15.208], [2.302, 2.9, 15.525], [5.663, 8.46, 18.841], [2.946, 7.865, 21.81], [10.37, 8.164, 19.071], [5.341, 6.113, 23.82], [1.675, 2.71, 20.213], [8.15, 6.116, 23.774], [6.715, 0.936, 18.23], [5.734, 2.601, 18.011], [0.416, 4.366, 22.008], [3.524, 9.442, 15.369], [0.417, 7.866, 22.007], [10.594, 9.615, 23.82], [9.447, 7.865, 23.4], [2.066, 1.107, 17.899], [6.792, 2.601, 20.254], [3.697, 4.588, 19.644], [7.21, 9.389, 20.032], [0.541, 9.822, 18.136], [4.195, 4.362, 23.398], [8.196, 0.865, 21.815], [9.693, 10.947, 18.855], [8.152, 2.617, 23.775], [8.198, 7.864, 21.816], [5.644, 9.04, 15.034], [9.224, 2.905, 19.887], [6.784, 2.615, 22.3], [4.23, 6.846, 19.275], [7.642, 2.704, 15.342], [2.767, 4.192, 17.977], [2.946, 0.865, 21.811], [5.668, 0.865, 22.008], [9.449, 0.864, 23.398], [0.417, 0.865, 22.004], [1.531, 6.116, 22.294], [2.542, 7.809, 19.603], [5.343, 2.614, 23.824], [6.784, 9.614, 22.297], [8.041, 0.986, 19.65], [5.67, 7.864, 22.006], [9.446, 4.364, 23.401], [8.152, 9.617, 23.772], [8.646, 7.5, 19.698], [2.944, 4.365, 21.813], [10.593, 6.115, 23.822], [8.849, -0.027, 14.153], [1.859, 2.823, 17.168], [0.277, 3.362, 17.634], [8.915, 5.586, 16.286], [4.119, 4.832, 15.31], [2.964, 7.922, 16.029], [3.79, 6.686, 11.925], [4.438, 6.993, 16.054], [5.056, 8.597, 13.191], [8.43, 5.643, 12.664], [7.857, 4.153, 16.163], [4.142, 9.616, 19.564], [10.451, 4.908, 14.063], [10.075, 7.819, 14.34], [3.736, 1.215, 14.748], [5.998, 0.434, 14.639], [0.65, 6.514, 13.956], [7.542, 6.735, 16.334], [1.672, 9.729, 20.096], [8.903, 2.972, 13.06], [4.2, 2.415, 19.415], [10.189, 9.541, 14.655], [5.544, 4.505, 18.968]]}, "notes_on_the_results": {"known_limit": "Where our DFT code holds a lanthanide's 4f shell in the core, it uses pslibrary's PAW files with an added f projector. That projector was set by agreement with VASP, so a repeat in VASP isn't wholly independent. "}, "run_times": ["melt and quench of 2 cells with the learned potential PET-MAD, 64 runs (167 atoms): 2,065 to 4,726 s each on 4 vCPUs (AMD EPYC, Intel Xeon).", "r²SCAN relaxation in our DFT code, 127 runs (167 atoms): 105 to 1,175 s each on 16 vCPUs (AMD EPYC, Intel Xeon).", "HSE06 single point in our DFT code, 4 runs (167 atoms): 451 to 855 s each on 16 vCPUs (AMD EPYC)."]}